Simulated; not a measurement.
{"formula": "SrGa2O4", "space_group": "P2_1", "property": "point defect", "of": {"defect": "N on O's site", "site": ["O", "2a", 0.4293, 0.1685, 0.2643]}, "method": {"name": "HSE06 supercell at one k-point, with the atoms held where r²SCAN left them after a search in PBEsol, and corrected for its size", "program": "VASP 6.6.1, with our DFT code for the band gap and the permittivities, and pydefect 0.10.1 for the correction"}, "notes": ["Each charge's spin was chosen at a k-point that splits degenerate levels, and in PBEsol unless another came close there, so a higher one may be the true one. Only the nearest neighbours are listed, so longer bonds may be left out.", "The remaining notes are on the crystal's structure and ground state.", "The gap in r²SCAN is typically 20 to 30% too narrow, by our tests."], "caution": "Some of these results are doubtful; see the notes after them.", "structure": {"cell": {"a": 5.316, "b": 8.984, "c": 8.496, "beta": 93.77}, "sites": [["Sr", "2a", 0.1964, 0, 0.0361], ["Sr", "2a", 0.2459, 0.008, 0.49], ["Ga", "2a", 0.1927, 0.6756, 0.3242], ["Ga", "2a", 0.2239, 0.6726, 0.7159], ["Ga", "2a", 0.2694, 0.3449, 0.2024], ["Ga", "2a", 0.2942, 0.333, 0.8094], ["O", "2a", 0.0627, 0.7931, 0.852], ["O", "2a", 0.0894, 0.4841, 0.7298], ["O", "2a", 0.0961, 0.7361, 0.5201], ["O", "2a", 0.1165, 0.1568, 0.7898], ["O", "2a", 0.3419, 0.4925, 0.3469], ["O", "2a", 0.3694, 0.4075, 0.0103], ["O", "2a", 0.3944, 0.8293, 0.2699], ["O", "2a", 0.4293, 0.1685, 0.2643]], "relaxed_in": "r²SCAN", "starting_structure": "a guess, made by putting other elements into another crystal's structure, and relaxing or resizing it with learned potentials"}, "values": {"host_band_gap_eV": 4.81, "stable_charges": [1, 0, -1], "transition_levels": [{"charges": "+1/0", "above_valence_band_eV": 0.95, "below_conduction_band_eV": 3.85}, {"charges": "0/-1", "above_valence_band_eV": 2.73, "below_conduction_band_eV": 2.08}]}, "ground_state": {"method": "r²SCAN", "program": "our DFT code", "energy_above_hull_meV_per_atom": 7, "magnetic_order": "none"}, "notes_on_the_results": {"notes": ["Charges from +1 to −1 were calculated, in a supercell of 56 atoms whose images lie 9.7 Å apart. There, at one mean-value k-point, away from Γ, VASP relaxed twelve defect structures with PBEsol, and then, with r²SCAN, the best at each charge that the defect held. A relaxation stops, often at its first step in the second functional, once it is predicted to gain under 4 meV more in the first or 8 meV in the second, and that gain is counted. One that runs out of steps may have up to 50 meV left. The size correction (after Kumagai and Oba) uses a static permittivity of 7.8 to 11.1 by axis. Of three sites it is on the one that is lowest at a charge of −1, by 0.04 and 0.35 eV in PBEsol. Its other charges were started only there, and on another site its levels may differ. Of the eight sites that O has, only three were calculated.", "VASP then ran HSE06 on three of the defect's structures and on the perfect cell, with the atoms held. Those are the states that were stable in r²SCAN or might become so, and the hybrid hasn't tested any other charge. The valence-band top is the perfect cell's highest level, moved by r²SCAN's step from its k-point to the true top, and the gap of 4.8 eV is HSE06's by our DFT code.", "As the Fermi level rises through the gap, the defect's charge goes from +1 to 0, then −1. (+1/0) lies 0.95 eV above the valence-band top and 3.85 eV below the conduction-band bottom. (0/−1) lies 2.73 eV above the valence-band top and 2.08 eV below the conduction-band bottom.", "Counting from the valence-band top, the study from r²SCAN's energies, in the same gap, has (+1/0) at 1.05 eV; (0/−1) at 2.70 eV.", "At a charge of −1, it has 2 Ga at 1.83 Å and 2 Sr at 2.53 to 2.60 Å, where O had 2 Ga at 1.85 Å and 2 Sr at 2.64 to 2.70 Å. At a charge of 0, with one unpaired electron and 86% of the atoms' spin on one N, it has 2 Ga at 1.89 Å and 2 Sr at 2.64 to 2.88 Å, where O had 2 Ga at 1.85 Å and 2 Sr at 2.64 to 2.70 Å. At a charge of +1, with two unpaired electrons and 77% of the atoms' spin on one N, it has 2 Ga at 1.92 to 1.95 Å, where O had 2 Ga at 1.85 Å and 2 Sr at 2.64 to 2.70 Å (of which 2 Sr are now 2.94 to 2.98 Å away).", "In the study in r²SCAN, the last hole at a charge of +1 is bound hardly more deeply, if at all, than one that traps itself in the perfect crystal, which gains 1.02 eV with its self-interaction avoided. So it may belong or pass to the host, and that charge may not be stable. HSE06 often makes so wide a gap too narrow, by a few tenths of an eV or, in the widest, by over 2 eV, so levels may lie further from one edge or both than is given, and one just inside the true gap may be missed.", "The remaining notes are on the crystal's structure and ground state.", "The crystal lies 7 meV per atom above another structure of this formula, one from the Materials Project in space group P2_1/c."], "on_the_method": {"known_error": "Only two deep acceptors' levels were checked, which were 0.06 and 0.13 eV deeper than measured."}}, "run_times": {"this_property": ["Our DFT code, r²SCAN single point (28 atoms, 24 k-points): 35 s on 4 vCPUs (Intel Xeon).", "Our DFT code, HSE06 single point (28 atoms, 16 k-points): 3.2 min on 16 vCPUs (Intel Xeon).", "Our DFT code, r²SCAN single point with band energies (28 atoms, 54 k-points, bands at 4 k-points): 11 s on 16 vCPUs (AMD EPYC).", "Our DFT code, r²SCAN DFPT Γ-point phonons, permittivity and Born charges with their ground state (28 atoms, 24 k-points, further k-points of its own for the field's response): 6.7 min on 16 vCPUs (Intel Xeon).", "pydefect, finite-size charge corrections, 13 runs: 2 to 3 s each on 4 vCPUs, summing to 31 s.", "Its runs, timed or not, include those on the perfect crystal, and the semilocal search for the defect's structures."]}}